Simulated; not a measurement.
{"molecule": "HfH3Cl", "what": "How chlorotrihydridohafnium ionises, takes up an electron and breaks into ions, in the gas", "formula": "H3ClHf", "about": "Each species is calculated as one molecule in vacuum, in its lowest form found. Molecules are chosen to fill series, and some have never been made.", "series": ["The ions of MH3Cl, in the gas", "The ions of HfClX3, in the gas", "The ions of HfH3X, in the gas", "The ions of HfHₙCl, in the gas", "The ions of HfH₄₋ₙClₙ, in the gas", "Ions by the loss of H from MH3Cl, in the gas", "Ions by the loss of X from HfClX3, in the gas", "Ions by the loss of H from HfH3X, in the gas", "Ions by the loss of H from HfHₙCl, in the gas", "Ions by the loss of H from HfH₄₋ₙClₙ, in the gas", "Ions by the loss of Cl from MH3Cl, in the gas", "Ions by the loss of Cl from HfClX3, in the gas", "Ions by the loss of X from HfH3X, in the gas", "Ions by the loss of Cl from HfHₙCl, in the gas", "Ions by the loss of Cl from HfH₄₋ₙClₙ, in the gas"], "method": {"program": "PySCF 2.15.1, with density fitting. Our own code converges most of its orbitals, by direct minimisation, moves the atoms, and does some of its sums in a faster order.", "structures": "Relaxed in ωB97X-D3(BJ) and def2-TZVP (def2-SVP on C and H past 12 atoms), with core potentials beyond Kr, and with diffuse s and p functions for an anion. Differences of its forces gave the harmonic vibrations. Hirshfeld's charges and spins rest on spherical, spin-restricted Hartree–Fock atoms in their ground configurations, with fractional fillings.", "search": "A neutral's shapes, conformers and spins were searched with the learned potential OrbMol-v2, and then with DFT. Each ion was relaxed in its likely spins, first in def2-SVP, from the neutral's structure, from forms that the potential proposed and, with up to 8 atoms, from stretched and bent ones. It's the lowest form that any start reached, even if its bonds changed. Other isomers weren't searched for, and may lie lower.", "energies": "Differences of single points on those structures, with all electrons and scalar relativity (X2C), in x2c-TZVPPall with diffuse s, p and d functions (on H, x2c-TZVPall with a diffuse s). Each electronic state is the lowest found in ωB97X-D3(BJ), and the other methods start from it. Open shells are unrestricted, and so is a singlet where that was found to lower it. The main method is ωB97M-V, whose VV10 term is added after convergence, and B2GP-PLYP is a double hybrid. Each species has the spin that is lowest in ωB97M-V, unless all three other functionals put another lower. PBE0, and r²SCAN more so, tend to spread a hole or an extra electron too widely, which makes such ions too stable. An anion counts only if it holds its electron, in ωB97M-V and at its own structure, since the energy of one that doesn't depends on the basis.", "CCSD(T)": "On BHandHLYP's determinant of the same state, in x2c-QZVPPall with diffuse s to f functions (on H, x2c-TZVPPall with diffuse s and p). The empty orbitals are cut to the natural ones with fillings over about 10⁻⁴, and MP2 adds the rest. The valence is correlated, with the outer core of groups 1 to 12 and the filled d shell of groups 13 and 14. It isn't extrapolated to a complete basis.", "shared_terms": "Every method's value includes the same spin–orbit shift, from two-component X2C with Boettger's screening, in a split-valence basis, with 30% exact and 70% non-collinear Slater exchange, whose spin part is scaled where a transition metal's spin would otherwise change. In tests that scaling itself lowered a state by up to 0.14 eV (2% of an ionisation energy), and which states had it isn't recorded. The shift can also miss much of a degenerate level's lowering, which matters most in small radicals of heavy metals. Adiabatic values and thresholds are for 0 K, with the same unscaled zero-point energies. Vertical ones have none. An affinity is positive where the anion lies below the neutral.", "neutrals_whose_search_was_refined_in_PBE0-D3(BJ)_in_dft": ["HfH3"]}, "checks_against_measurements": ["On 24 measured vertical ionisation energies of transition metals' compounds (d⁰ and d¹⁰ halides and oxides, metallocenes and two carbonyls), ωB97M-V is off by a mean of 0.22 eV (2.3%), which passes the limit of 5% that was set beforehand, as do its trends. It had no case like this one, so this counts as unchecked.", "On 23 measured adiabatic ionisation energies of transition metals' compounds (small oxides, carbonyls, Cp compounds and three monofluorides), ωB97M-V is off by a mean of 0.22 eV (2.9%), which passes the limit of 5% that was set beforehand, as do its trends. It had no case like this one, so this counts as unchecked.", "On 36 measured adiabatic electron affinities of transition metals' compounds (mostly oxides and carbonyls, with only two halides), ωB97M-V is off by a mean of 0.20 eV (9.8%), which passes the limit of 12% that was set beforehand, as do its trends. It had no case like this one, so this counts as unchecked.", "On 14 measured vertical detachment energies (two thirds of them of metal halides' closed-shell anions), ωB97M-V is off by a mean of 0.13 eV (2.7%), but that is too few to judge. It gave no value for 1 more. Its mean signed error is -2.0%, and its largest is 0.22 eV. Its differences between related molecules are 17% off, and 5 of the 5 that are clearly not zero have the right sign. The other methods' mean errors are PBE0-D3(BJ) 11.1% on 14, r²SCAN-D4 15.0% on 14, B2GP-PLYP-D3(BJ) 5.4% on 14, CCSD(T) 1.2% on 14.", "On 16 measured thresholds of dissociative ionisation (of halomethanes, three hydrides and three carbonyls), ωB97M-V is off by a mean of 0.25 eV (2.1%), which passes the limit of 3% that was set beforehand, as do its trends. It had no case like this one, so this counts as unchecked.", "Vertical affinities and the other thresholds have no check of their own."], "check_of_the_search": "120 of these molecules, of up to 25 atoms, were drawn at random and calculated again from other starts, with twice the search. Of 63 main-group ones, 59 kept their ionisation energies and adiabatic affinity within 0.05 eV (about 0.5% of an ionisation energy), and in 1 a value changed by over 0.2 eV or only one search found the ion. Of 57 with a transition metal, 54 kept their ionisation energies and adiabatic affinity within 0.05 eV (about 0.5% of an ionisation energy), and in none a value changed by over 0.2 eV or only one search found the ion.", "check_in_a_second_code": "Psi4 1.11 repeated ωB97M-V's single points for 56 small molecules drawn at random, from its own first guess and with no search for the electronic state. Of 99 adiabatic ionisation energies and affinities, 88 agree within 0.02 eV (about 0.2% of an ionisation energy, or 1% of an affinity), and 9 differ by over 0.1 eV. In 8 of those Psi4's total energies are the higher, as they would be if it stopped in a higher state. The median difference is 0.3 meV. ", "doubts": ["Some of these results are doubtful; see the notes after them."], "ionisation": {"vertical_ionisation_energy": {"eV": {"ωB97M-V": 11.16, "PBE0-D3(BJ)": 10.84, "r²SCAN-D4": 10.69, "B2GP-PLYP-D3(BJ)": 11.09, "CCSD(T)": 11.18}, "agreement": "They agree on its sign, and span 0.49 eV (4% of ωB97M-V's).", "of_which_eV": {"spin–orbit": -0.01}}, "adiabatic_ionisation_energy": {"the_ion_is": "rearranged", "eV": {"ωB97M-V": 9.07, "PBE0-D3(BJ)": 8.91, "r²SCAN-D4": 8.89, "B2GP-PLYP-D3(BJ)": 8.93, "CCSD(T)": 9.02}, "agreement": "They agree on its sign, and span 0.18 eV (2% of ωB97M-V's).", "of_which_eV": {"zero-point": 0.07, "spin–orbit": -0.01}}, "the_ion's_relaxation_from_the_neutral's_structure_in_ωB97M-V_eV": -2.17, "the_orbital_that_is_emptied_in_ωB97M-V": {"percent_on": {"H 1s": 66, "Hf 5d": 25, "beyond the free atoms' filled and partly filled shells": 5}, "rms_radius_Å": 1.8, "without_that_electron_it_is_a": "doublet"}, "notes": ["HfH3Cl⁺ has 1 new H–H contact at a bonding distance (0.77 Å).", "A spectrum is unlikely to show the adiabatic value, since that form is so unlike the neutral, and a barrier may lie between them.", "In the search's def2-SVP, the lowest form with the neutral's bonds is a doublet 1.8 eV higher, which may not be a minimum."]}, "attachment": {"vertical_electron_affinity": {"eV": {"ωB97M-V": 0.5, "PBE0-D3(BJ)": 0.53, "r²SCAN-D4": 0.57, "B2GP-PLYP-D3(BJ)": 0.39, "CCSD(T)": 0.43}, "agreement": "They agree on its sign, and span 0.18 eV (36% of ωB97M-V's).", "of_which_eV": {"spin–orbit": 0.05}}, "adiabatic_electron_affinity": {"eV": {"ωB97M-V": 0.69, "PBE0-D3(BJ)": 0.7, "r²SCAN-D4": 0.75, "B2GP-PLYP-D3(BJ)": 0.6, "CCSD(T)": 0.67}, "agreement": "They agree on its sign, and span 0.15 eV (22% of ωB97M-V's).", "of_which_eV": {"zero-point": 0.09, "spin–orbit": -0.01}}, "anion's_vertical_detachment_energy": {"eV": {"ωB97M-V": 1.23, "PBE0-D3(BJ)": 1.23, "r²SCAN-D4": 1.31, "B2GP-PLYP-D3(BJ)": 1.12, "CCSD(T)": 1.14}, "agreement": "They agree on its sign, and span 0.19 eV (15% of ωB97M-V's).", "of_which_eV": {"spin–orbit": 0.02}}, "the_ion's_relaxation_from_the_neutral's_structure_in_ωB97M-V_eV": -0.16, "the_extra_electron's_orbital_in_the_relaxed_anion_in_ωB97M-V": {"percent_on": {"Hf 5d": 83, "Hf 6s": 7, "beyond the free atoms' filled and partly filled shells": 7}, "rms_radius_Å": 1.7, "without_that_electron_it_is_a": "singlet"}}, "breaking": {"a_threshold_is": "The least energy that an electron has to bring, for two parts at rest in their lowest forms. An ion can appear later than that, since no barrier or rate of breaking is calculated, and attachment happens only at the molecule's resonances, which aren't calculated either. A negative threshold means that the step gives out energy. To break a bond into neutrals or an ion pair, an electron usually has to excite the molecule first, which can take several eV more than the energy given. Only the breaks that are listed were calculated, and another, such as one within a ligand or the loss of H2 or HX, may need less.", "breaks": [{"parts": [{"species": "HfH2Cl", "name": "chlorodihydridohafnium", "spins": {"HfH2Cl": "doublet", "HfH2Cl⁺": "singlet", "HfH2Cl⁻": "singlet"}, "in_ωB97M-V_eV": {"adiabatic ionisation energy": 7.4, "adiabatic electron affinity": 0.78}}, {"species": "H", "name": "hydrogen atom", "spins": {"H": "doublet", "H⁺": "singlet", "H⁻": "singlet"}, "in_ωB97M-V_eV": {"adiabatic ionisation energy": 13.45, "adiabatic electron affinity": 0.76}}], "thresholds": [{"bond dissociation energy at 0 K": "HfH3Cl → HfH2Cl + H", "eV": {"ωB97M-V": 3.36, "PBE0-D3(BJ)": 3.21, "r²SCAN-D4": 3.25, "B2GP-PLYP-D3(BJ)": 3.27, "CCSD(T)": 3.34}, "agreement": "They agree on its sign, and span 0.15 eV (4% of ωB97M-V's).", "of_which_eV": {"zero-point": -0.23, "spin–orbit": 0.0}}, {"dissociative ionisation": "e⁻ + HfH3Cl → HfH2Cl⁺ + H + 2 e⁻", "eV": {"ωB97M-V": 10.77, "PBE0-D3(BJ)": 10.61, "r²SCAN-D4": 10.71, "B2GP-PLYP-D3(BJ)": 10.68, "CCSD(T)": 10.76}, "agreement": "They agree on its sign, and span 0.16 eV (1% of ωB97M-V's).", "of_which_eV": {"zero-point": -0.16, "spin–orbit": 0.0}, "dissociation_energy_of_HfH3Cl⁺_into_these_in_ωB97M-V_eV": 1.7}, {"dissociative ionisation": "e⁻ + HfH3Cl → HfH2Cl + H⁺ + 2 e⁻", "eV": {"ωB97M-V": 16.82, "PBE0-D3(BJ)": 16.85, "r²SCAN-D4": 16.86, "B2GP-PLYP-D3(BJ)": 16.85, "CCSD(T)": 16.95}, "agreement": "They agree on its sign, and span 0.13 eV (1% of ωB97M-V's).", "of_which_eV": {"zero-point": -0.23, "spin–orbit": 0.0}, "dissociation_energy_of_HfH3Cl⁺_into_these_in_ωB97M-V_eV": 7.75}, {"dissociative attachment": "e⁻ + HfH3Cl → HfH2Cl⁻ + H", "eV": {"ωB97M-V": 2.58, "PBE0-D3(BJ)": 2.46, "r²SCAN-D4": 2.46, "B2GP-PLYP-D3(BJ)": 2.57, "CCSD(T)": 2.45}, "agreement": "They agree on its sign, and span 0.13 eV (5% of ωB97M-V's).", "of_which_eV": {"zero-point": -0.28, "spin–orbit": 0.0}, "dissociation_energy_of_HfH3Cl⁻_into_these_in_ωB97M-V_eV": 3.27}, {"dissociative attachment": "e⁻ + HfH3Cl → HfH2Cl + H⁻", "eV": {"ωB97M-V": 2.6, "PBE0-D3(BJ)": 2.63, "r²SCAN-D4": 2.57, "B2GP-PLYP-D3(BJ)": 2.77, "CCSD(T)": 2.62}, "agreement": "They agree on its sign, and span 0.20 eV (8% of ωB97M-V's).", "of_which_eV": {"zero-point": -0.23, "spin–orbit": 0.0}, "dissociation_energy_of_HfH3Cl⁻_into_these_in_ωB97M-V_eV": 3.3}, {"ion pair": "e⁻ + HfH3Cl → HfH2Cl⁺ + H⁻ + e⁻", "eV": {"ωB97M-V": 10.01, "PBE0-D3(BJ)": 10.03, "r²SCAN-D4": 10.03, "B2GP-PLYP-D3(BJ)": 10.17, "CCSD(T)": 10.04}, "agreement": "They agree on its sign, and span 0.16 eV (2% of ωB97M-V's).", "of_which_eV": {"zero-point": -0.16, "spin–orbit": 0.0}}]}, {"parts": [{"species": "HfH3", "name": "hafnium trihydride", "spins": {"HfH3": "doublet", "HfH3⁺": "singlet", "HfH3⁻": "singlet"}, "in_ωB97M-V_eV": {"adiabatic ionisation energy": 7.31, "adiabatic electron affinity": 0.44}}, {"species": "Cl", "name": "chlorine atom", "spins": {"Cl": "doublet", "Cl⁺": "triplet", "Cl⁻": "singlet"}, "in_ωB97M-V_eV": {"adiabatic ionisation energy": 12.99, "adiabatic electron affinity": 3.59}}], "thresholds": [{"bond dissociation energy at 0 K": "HfH3Cl → HfH3 + Cl", "eV": {"ωB97M-V": 5.62, "PBE0-D3(BJ)": 5.54, "r²SCAN-D4": 5.61, "B2GP-PLYP-D3(BJ)": 5.64, "CCSD(T)": 5.6}, "agreement": "They agree on its sign, and span 0.10 eV (2% of ωB97M-V's).", "of_which_eV": {"zero-point": -0.12, "spin–orbit": -0.04}}, {"dissociative ionisation": "e⁻ + HfH3Cl → HfH3⁺ + Cl + 2 e⁻", "eV": {"ωB97M-V": 12.92, "PBE0-D3(BJ)": 12.89, "r²SCAN-D4": 13.06, "B2GP-PLYP-D3(BJ)": 12.95, "CCSD(T)": 12.91}, "agreement": "They agree on its sign, and span 0.17 eV (1% of ωB97M-V's).", "of_which_eV": {"zero-point": -0.05, "spin–orbit": -0.03}, "dissociation_energy_of_HfH3Cl⁺_into_these_in_ωB97M-V_eV": 3.86}, {"dissociative ionisation": "e⁻ + HfH3Cl → HfH3 + Cl⁺ + 2 e⁻", "eV": {"ωB97M-V": 18.61, "PBE0-D3(BJ)": 18.51, "r²SCAN-D4": 18.63, "B2GP-PLYP-D3(BJ)": 18.52, "CCSD(T)": 18.5}, "agreement": "They agree on its sign, and span 0.13 eV (1% of ωB97M-V's).", "of_which_eV": {"zero-point": -0.12, "spin–orbit": -0.01}, "dissociation_energy_of_HfH3Cl⁺_into_these_in_ωB97M-V_eV": 9.54}, {"dissociative attachment": "e⁻ + HfH3Cl → HfH3⁻ + Cl", "eV": {"ωB97M-V": 5.18, "PBE0-D3(BJ)": 5.03, "r²SCAN-D4": 5.0, "B2GP-PLYP-D3(BJ)": 5.14, "CCSD(T)": 4.97}, "agreement": "They agree on its sign, and span 0.21 eV (4% of ωB97M-V's).", "of_which_eV": {"zero-point": -0.21, "spin–orbit": -0.11}, "dissociation_energy_of_HfH3Cl⁻_into_these_in_ωB97M-V_eV": 5.87}, {"dissociative attachment": "e⁻ + HfH3Cl → HfH3 + Cl⁻", "eV": {"ωB97M-V": 2.03, "PBE0-D3(BJ)": 2.02, "r²SCAN-D4": 2.04, "B2GP-PLYP-D3(BJ)": 2.13, "CCSD(T)": 2.08}, "agreement": "They agree on its sign, and span 0.11 eV (5% of ωB97M-V's).", "of_which_eV": {"zero-point": -0.12, "spin–orbit": 0.0}, "dissociation_energy_of_HfH3Cl⁻_into_these_in_ωB97M-V_eV": 2.73}, {"ion pair": "e⁻ + HfH3Cl → HfH3⁺ + Cl⁻ + e⁻", "eV": {"ωB97M-V": 9.34, "PBE0-D3(BJ)": 9.37, "r²SCAN-D4": 9.49, "B2GP-PLYP-D3(BJ)": 9.44, "CCSD(T)": 9.39}, "agreement": "They agree on its sign, and span 0.15 eV (2% of ωB97M-V's).", "of_which_eV": {"zero-point": -0.05, "spin–orbit": 0.01}}]}], "notes": ["In ωB97M-V the lowest dissociative ionisation here is e⁻ + HfH3Cl → HfH2Cl⁺ + H + 2 e⁻, at 10.77 eV. It's the lowest in the other methods too.", "In ωB97M-V the lowest dissociative attachment here is e⁻ + HfH3Cl → HfH3 + Cl⁻, at 2.03 eV. It's the lowest in the other methods too."]}, "structures": [{"species": "HfH3Cl", "spin": "singlet", "starts_relaxed": {"by the learned potential": 16, "by DFT": 5}, "in_ωB97X-D3(BJ)": {"parts": [{"part": "Hf", "count": 1, "Hirshfeld_charge_e": 0.71}, {"part": "H", "count": 3, "distances_Å": {"Hf–H": 1.844}, "Hirshfeld_charge_e": -0.18}, {"part": "Cl", "count": 1, "distances_Å": {"Hf–Cl": 2.32}, "Hirshfeld_charge_e": -0.17}], "angles_degrees": {"Cl–Hf–H": [110], "H–Hf–H": [109]}, "zero_point_energy_eV": 0.512, "harmonic_wavenumbers_cm⁻¹": "354 361 380 600 634 635 1746 1746 1798", "atoms_Å": "Hf 0.000 0.000 0.000; H 0.346 -1.681 -0.675; H -1.810 0.159 0.318; H 0.506 1.264 -1.244; Cl 1.179 0.317 1.972"}}, {"species": "HfH3Cl⁺", "spin": "doublet", "⟨S²⟩_in_ωB97M-V": 0.75, "starts_relaxed": {"by the learned potential": 22, "by DFT": 11}, "in_ωB97X-D3(BJ)": {"parts": [{"part": "Hf", "count": 1, "Hirshfeld_charge_e": 0.96, "Hirshfeld_spin": 0.94}, {"part": "H", "count": 1, "distances_Å": {"Hf–H": 2.328}, "Hirshfeld_charge_e": 0.1, "Hirshfeld_spin": 0.02}, {"part": "H", "count": 1, "distances_Å": {"Hf–H": 1.8}, "Hirshfeld_charge_e": -0.11, "Hirshfeld_spin": 0.01}, {"part": "H", "count": 1, "distances_Å": {"Hf–H": 2.375}, "Hirshfeld_charge_e": 0.1, "Hirshfeld_spin": 0.02}, {"part": "Cl", "count": 1, "distances_Å": {"Hf–Cl": 2.24}, "Hirshfeld_charge_e": -0.04, "Hirshfeld_spin": 0.01}], "angles_degrees": {"Cl–Hf–H": [105, 116, 123], "H–Hf–H": [19, 115, 123]}, "zero_point_energy_eV": 0.582, "harmonic_wavenumbers_cm⁻¹": "100 229 352 419 499 873 975 1867 4070", "atoms_Å": "Hf 0.000 0.000 0.000; H 1.711 -0.908 -1.291; H -0.763 -1.148 1.156; H 1.270 -0.698 -1.881; Cl 0.546 1.795 1.224"}}, {"species": "HfH3Cl⁻", "spin": "doublet", "⟨S²⟩_in_ωB97M-V": 0.75, "starts_relaxed": {"by the learned potential": 22, "by DFT": 9}, "in_ωB97X-D3(BJ)": {"parts": [{"part": "Hf", "count": 1, "Hirshfeld_charge_e": 0.14, "Hirshfeld_spin": 0.9}, {"part": "H", "count": 3, "distances_Å": {"Hf–H": 1.92}, "Hirshfeld_charge_e": -0.26, "Hirshfeld_spin": 0.02}, {"part": "Cl", "count": 1, "distances_Å": {"Hf–Cl": 2.439}, "Hirshfeld_charge_e": -0.36, "Hirshfeld_spin": 0.03}], "angles_degrees": {"Cl–Hf–H": [104, 132], "H–Hf–H": [97, 127]}, "zero_point_energy_eV": 0.422, "harmonic_wavenumbers_cm⁻¹": "240 282 305 406 506 565 1461 1475 1562", "atoms_Å": "Hf 0.000 0.000 0.000; H 0.210 -1.864 -0.406; H -1.907 0.073 -0.275; H 0.443 1.486 -1.131; Cl 1.374 0.330 1.988"}}], "notes_on_the_results": {"doubts": ["In ωB97M-V, HfH2Cl⁻ is a mixture of spins (⟨S²⟩ is 0.19, against 0.00 for a pure singlet), and no energy is corrected for that.", "The triplet of HfH3⁻ lies too close to its singlet to be sure of its spin.", "In the reference determinant of CCSD(T), HfH3⁻ is a mixture of spins (⟨S²⟩ is 0.38, against 0.00 for a pure singlet), which makes CCSD(T) less sure."]}, "run_times": ["search over shapes, conformers and spins, with the learned potential OrbMol-v2, 2 runs (4 to 5 atoms): 13 to 14 s each on 4 vCPUs (AMD EPYC).", "ωB97X-D3(BJ) relaxations of a neutral species, with its vibrations, and its single points in four functionals and with spin–orbit coupling, and its ions at that structure, its Hartree–Fock orbitals and its dipole in small fields, in PySCF, 5 runs (1 to 5 atoms): 6 to 391 s each on 4 vCPUs (AMD EPYC, Intel Xeon).", "CCSD(T) in a quadruple-zeta basis, in PySCF, 6 runs (4 to 5 atoms): 50 to 307 s each on 8 vCPUs (AMD EPYC, Intel Xeon).", "search over the ions' shapes, conformers and spins, with the learned potential OrbMol-v2, 3 runs (4 to 5 atoms): 20 to 31 s each on 4 vCPUs (AMD EPYC).", "ωB97X-D3(BJ) relaxations of a cation, with its vibrations, and its single points in four functionals and with spin–orbit coupling, in PySCF, 5 runs (1 to 5 atoms): 4 to 337 s each on 4 vCPUs (AMD EPYC).", "ωB97X-D3(BJ) relaxations of an anion, with its vibrations, and its single points in four functionals and with spin–orbit coupling, in PySCF, 5 runs (1 to 5 atoms): 4 to 458 s each on 4 vCPUs (AMD EPYC).", "CCSD(T) in a quadruple-zeta basis, in PySCF, 9 runs (1 to 4 atoms): 4 to 101 s each on 4 vCPUs (AMD EPYC)."]}